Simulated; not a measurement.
{"material": "amorphous Ho₁O₀.₉₁N₀.₃₉ on Si", "family": "amorphous insulators on silicon, germanium and other cubic channels", "design": {"channel": "Si", "host": "Ho", "guest": null, "share": 0.4, "nitrogen": 0.3}, "what": "one periodic stack of amorphous Ho₁O₀.₉₁N₀.₃₉ and Si(001), with two interfaces", "formula": "Ho49N23O55Si88", "method": "A stack is periodic, with two abrupt interfaces on Si(001), and has no native oxide, interlayer, hydrogen or fixed charge. The insulator has just enough extra anions to take the electrons of the faces' cut bonds. The insulator was melted and quenched between the faces by the learned potential PET-MAD, with every mass set to 25 u, under restraints that keep the channel whole, its back bonds free of anions, the anions apart and the film unpolarised. Then r²SCAN relaxed it for up to about eight steps at one k-point, with the channel's inner planes held, and lined up the two sides by the potentials at their atoms. The insulator's edges are medians over 6 cells of the glass alone, which PET-MAD quenched and r²SCAN relaxed. They are from PBE0 with 1/ε∞ of exact exchange, in one snapshot of PET-MAD's zero-point and 300 K vibrations. The channel's edges are HSE06's at r²SCAN's lattice, with the valence edge raised as spin–orbit coupling raises r²SCAN's. The code is our DFT code, but for the channel's lattice and spin–orbit shift and the glass's ε∞, which are VASP's.", "check_against_measurements": {"summary": "This method failed its check, against internal photoemission from one group on 12 channels and photoemission from seven groups on silicon. Between channels, a change in the insulator's conduction edge over the channel's valence edge was 0.68 eV off (root mean square), where 0.5 was allowed and predicting no change gives 0.70. A change of insulator was 0.69 eV off for electrons, against 0.64, and 0.87 for holes, against 0.92. Without silica, both were about twice as far off as predicting no change. Against internal photoemission, the conduction edges of insulators other than silica lay 0.5 eV too low on silicon, on average, and 0.5 eV too high on germanium. Barriers for holes were 0.7 eV too high on average, and Al₂O₃'s and HfO₂'s on silicon 0.9 to 2.3 eV too high. Nine of the alloy channels weren't compared, SiGe among them. The channel's gap, which the barrier for electrons subtracts, is unchecked, as are the density, the permittivity and the bonds.", "properties": {}}, "known_limit": "Where our DFT code holds a lanthanide's 4f shell in the core, it uses pslibrary's PAW files with an added f projector. That projector was set by agreement with VASP, so a repeat in VASP isn't wholly independent.", "caveats": ["The potential feels no long-range field, and it sets where the ions near the interface end up, and so the interface's dipole. Melting eight pairs again in r²SCAN moved their mean barriers by up to 0.7 eV, and the standard errors leave that out.", "A stack has a gap if r²SCAN gives it over 0.3 eV at its one k-point. The others are averaged in, and the mean is unsound if they are the majority.", "The learned potential treated Ho as Y. DFT has Ho with its 4f shell in the core, so the edges leave out any 4f levels.", "By our own rule, a cell is partly crystallised if its cations' strongest Bragg peak is over half a perfect crystal's. Glassy ones have 0.15 to 0.4 of it, and some lie between.", "The hybrid's gaps of these glasses can miss those of real films by about 2 eV either way. Silica's is 9.9 eV against a measured 8.9 (Afanas'ev and Stesmans, 2000)."], "this_stack": {"electron_barrier_ev": 1.112, "hole_barrier_ev": 1.2, "r2scan_gap_at_one_k_point_ev": 1.145}, "mean_of_all_stacks": {"electron_barrier_ev": 0.949, "hole_barrier_ev": 1.363, "percent_with_a_gap": 80.0}, "partly_crystallised": false, "strongest_bragg_peak_of_the_cations": 0.254, "mean_atom_of_the_channel_faces": {"bonds_to_insulator_anions": 2.0, "bonds_to_insulator_cations": 0.0, "bonds_along_the_face": 0.0, "share_with_under_four_bonds": 0.0}, "largest_force_left_ev_angstrom": 0.117, "quench_ps": 13.8, "structure_from_learned_potential": {"lattice_angstrom": [[10.88, 0.0, 0.0], [0.0, 10.88, 0.0], [0.0, 0.0, 32.519]], "sites_fractional": [["Si", 0.9729, 0.9772, 0.4216], ["Si", 0.2728, 0.2705, 0.4219], ["Si", 0.0094, 0.5152, 0.4137], ["Si", 0.212, 0.7377, 0.4229], ["Si", 0.5155, 0.0218, 0.4226], ["Si", 0.725, 0.2267, 0.415], ["Si", 0.4753, 0.4797, 0.4165], ["Si", 0.7856, 0.7678, 0.4168], ["Si", 0.1251, 0.368, 0.3784], ["Si", 0.3742, 0.1247, 0.3785], ["Si", 0.1199, 0.88, 0.3774], ["Si", 0.3633, 0.6282, 0.38], ["Si", 0.6176, 0.372, 0.375], ["Si", 0.8678, 0.1145, 0.3764], ["Si", 0.6248, 0.8738, 0.3812], ["Si", 0.8739, 0.6244, 0.3717], ["Si", 0.9964, 0.2446, 0.3361], ["Si", 0.2493, 0.0001, 0.3357], ["Si", 0.0027, 0.7523, 0.3334], ["Si", 0.2474, 0.4992, 0.3357], ["Si", 0.4952, 0.2471, 0.3339], ["Si", 0.7438, 0.9939, 0.3345], ["Si", 0.4976, 0.7495, 0.3379], ["Si", 0.7455, 0.4967, 0.3337], ["Si", 0.125, 0.125, 0.2927], ["Si", 0.375, 0.375, 0.2927], ["Si", 0.125, 0.625, 0.2927], ["Si", 0.375, 0.875, 0.2927], ["Si", 0.625, 0.125, 0.2927], ["Si", 0.875, 0.375, 0.2927], ["Si", 0.625, 0.625, 0.2927], ["Si", 0.875, 0.875, 0.2927], ["Si", 0.0, 0.0, 0.2509], ["Si", 0.25, 0.25, 0.2509], ["Si", 0.0, 0.5, 0.2509], ["Si", 0.25, 0.75, 0.2509], ["Si", 0.5, 0.0, 0.2509], ["Si", 0.75, 0.25, 0.2509], ["Si", 0.5, 0.5, 0.2509], ["Si", 0.75, 0.75, 0.2509], ["Si", 0.125, 0.375, 0.2091], ["Si", 0.375, 0.125, 0.2091], ["Si", 0.125, 0.875, 0.2091], ["Si", 0.375, 0.625, 0.2091], ["Si", 0.625, 0.375, 0.2091], ["Si", 0.875, 0.125, 0.2091], ["Si", 0.625, 0.875, 0.2091], ["Si", 0.875, 0.625, 0.2091], ["Si", 0.0, 0.25, 0.1673], ["Si", 0.25, 0.0, 0.1673], ["Si", 0.0, 0.75, 0.1673], ["Si", 0.25, 0.5, 0.1673], ["Si", 0.5, 0.25, 0.1673], ["Si", 0.75, 0.0, 0.1673], ["Si", 0.5, 0.75, 0.1673], ["Si", 0.75, 0.5, 0.1673], ["Si", 0.125, 0.125, 0.1255], ["Si", 0.375, 0.375, 0.1255], ["Si", 0.125, 0.625, 0.1255], ["Si", 0.375, 0.875, 0.1255], ["Si", 0.625, 0.125, 0.1255], ["Si", 0.875, 0.375, 0.1255], ["Si", 0.625, 0.625, 0.1255], ["Si", 0.875, 0.875, 0.1255], ["Si", 0.0023, 0.9984, 0.0831], ["Si", 0.2473, 0.2527, 0.0842], ["Si", 0.002, 0.4993, 0.0809], ["Si", 0.2454, 0.7529, 0.083], ["Si", 0.4989, 0.0047, 0.081], ["Si", 0.7537, 0.2474, 0.0831], ["Si", 0.4986, 0.4973, 0.0831], ["Si", 0.7456, 0.7547, 0.0819], ["Si", 0.1293, 0.3698, 0.0383], ["Si", 0.3731, 0.1382, 0.0408], ["Si", 0.1254, 0.8782, 0.0384], ["Si", 0.3625, 0.6187, 0.0429], ["Si", 0.6261, 0.368, 0.0412], ["Si", 0.8796, 0.1222, 0.0405], ["Si", 0.6211, 0.8813, 0.0365], ["Si", 0.8757, 0.6308, 0.0399], ["Si", 0.0177, 0.2271, 0.9948], ["Si", 0.2345, 0.0323, 0.9989], ["Si", 0.9843, 0.7678, 0.9944], ["Si", 0.2825, 0.4667, 0.9955], ["Si", 0.4784, 0.2727, 0.9949], ["Si", 0.7785, 0.9812, 0.9959], ["Si", 0.4985, 0.7295, 0.0027], ["Si", 0.721, 0.5251, 0.0024], ["Ho", 0.3636, 0.3146, 0.521], ["O", 0.7158, 0.59, 0.6092], ["Ho", 0.0051, 0.5013, 0.9493], ["O", 0.5069, 0.4506, 0.7167], ["Ho", 0.6873, 0.1879, 0.5107], ["O", 0.2143, 0.2893, 0.5697], ["N", 0.467, 0.0149, 0.6152], ["O", 0.3049, 0.9827, 0.9579], ["N", 0.5736, 0.018, 0.8502], ["O", 0.7579, 0.2823, 0.8878], ["O", 0.8416, 0.7776, 0.8688], ["O", 0.0429, 0.0594, 0.4575], ["Ho", 0.1948, 0.5179, 0.5798], ["O", 0.224, 0.5185, 0.6471], ["O", 0.5172, 0.388, 0.6279], ["Ho", 0.0364, 0.6894, 0.865], ["Ho", 0.1502, 0.8307, 0.565], ["Ho", 0.2322, 0.7987, 0.9346], ["N", 0.6938, 0.996, 0.536], ["Ho", 0.2573, 0.459, 0.8828], ["N", 0.2317, 0.7868, 0.4722], ["O", 0.6328, 0.1482, 0.6819], ["O", 0.701, 0.6769, 0.6967], ["O", 0.9807, 0.4666, 0.6048], ["O", 0.2764, 0.9859, 0.5398], ["Ho", 0.6679, 0.7939, 0.8317], ["O", 0.7877, 0.2331, 0.6144], ["Ho", 0.6006, 0.277, 0.7422], ["O", 0.7578, 0.1384, 0.7663], ["O", 0.5329, 0.1927, 0.9556], ["O", 0.2961, 0.6611, 0.7249], ["N", 0.5411, 0.7466, 0.5383], ["Ho", 0.8848, 0.9399, 0.9025], ["Ho", 0.4912, 0.9591, 0.5487], ["O", 0.5984, 0.313, 0.8074], ["O", 0.6536, 0.3846, 0.5294], ["Ho", 0.6572, 0.4949, 0.6697], ["N", 0.9006, 0.2351, 0.5374], ["O", 0.553, 0.8752, 0.6988], ["N", 0.637, 0.6305, 0.7862], ["Ho", 0.8368, 0.1991, 0.6838], ["O", 0.4578, 0.4373, 0.888], ["O", 0.4442, 0.985, 0.4649], ["N", 0.4174, 0.4067, 0.9797], ["Ho", 0.5061, 0.6882, 0.7347], ["N", 0.469, 0.1194, 0.7485], ["N", 0.0444, 0.7027, 0.9527], ["Ho", 0.0092, 0.4586, 0.6814], ["N", 0.9307, 0.8304, 0.5409], ["O", 0.4333, 0.7342, 0.9569], ["N", 0.8099, 0.3948, 0.6994], ["Ho", 0.499, 0.5909, 0.5857], ["N", 0.9487, 0.2847, 0.9522], ["Ho", 0.0221, 0.2491, 0.5952], ["O", 0.3024, 0.7077, 0.5875], ["O", 0.2313, 0.2239, 0.4685], ["Ho", 0.1849, 0.5463, 0.7649], ["O", 0.1516, 0.7237, 0.8062], ["Ho", 0.9808, 0.2581, 0.4776], ["Ho", 0.7966, 0.4171, 0.5738], ["Ho", 0.8702, 0.0018, 0.5721], ["O", 0.2067, 0.4896, 0.9523], ["O", 0.1836, 0.3766, 0.7237], ["O", 0.8316, 0.5848, 0.5288], ["O", 0.4833, 0.6645, 0.6505], ["Ho", 0.3516, 0.3958, 0.6767], ["Ho", 0.6439, 0.801, 0.646], ["Ho", 0.7297, 0.8032, 0.5134], ["O", 0.1234, 0.1233, 0.9818], ["O", 0.7559, 0.0474, 0.951], ["N", 0.039, 0.4759, 0.8814], ["N", 0.424, 0.8475, 0.7806], ["Ho", 0.2741, 0.1045, 0.6005], ["O", 0.1038, 0.628, 0.4282], ["Ho", 0.9521, 0.2835, 0.8825], ["Ho", 0.8147, 0.6643, 0.7505], ["Ho", 0.4358, 0.0583, 0.9052], ["O", 0.0083, 0.5919, 0.7346], ["O", 0.7422, 0.4761, 0.9546], ["O", 0.176, 0.0188, 0.7895], ["Ho", 0.5306, 0.4896, 0.8257], ["O", 0.3292, 0.5242, 0.817], ["Ho", 0.4221, 0.0284, 0.6849], ["Ho", 0.9259, 0.0173, 0.7776], ["O", 0.3788, 0.373, 0.436], ["Ho", 0.1516, 0.0271, 0.8561], ["O", 0.0886, 0.6415, 0.544], ["O", 0.493, 0.1826, 0.5454], ["Ho", 0.3548, 0.7379, 0.8389], ["N", 0.9792, 0.057, 0.713], ["O", 0.9567, 0.4792, 0.4598], ["O", 0.3072, 0.1987, 0.6632], ["Ho", 0.4027, 0.0478, 0.8066], ["O", 0.615, 0.6317, 0.9915], ["N", 0.3655, 0.5049, 0.5381], ["Ho", 0.2783, 0.7205, 0.6554], ["O", 0.0733, 0.8803, 0.8939], ["O", 0.0307, 0.2654, 0.6637], ["Ho", 0.15, 0.173, 0.7094], ["Ho", 0.0309, 0.9256, 0.6599], ["O", 0.5333, 0.54, 0.4578], ["O", 0.3199, 0.9042, 0.8762], ["Ho", 0.9889, 0.6845, 0.4906], ["Ho", 0.2415, 0.9965, 0.475], ["O", 0.6193, 0.1282, 0.4365], ["Ho", 0.6366, 0.9776, 0.7483], ["N", 0.8906, 0.8586, 0.4411], ["N", 0.0721, 0.0383, 0.6023], ["N", 0.2344, 0.9203, 0.686], ["Ho", 0.7334, 0.2586, 0.9516], ["O", 0.8798, 0.8755, 0.9793], ["O", 0.5366, 0.6706, 0.8688], ["N", 0.7877, 0.2888, 0.4569], ["O", 0.8315, 0.8647, 0.6257], ["N", 0.94, 0.0902, 0.8522], ["Ho", 0.7319, 0.487, 0.4774], ["Ho", 0.5345, 0.5664, 0.9276], ["Ho", 0.5847, 0.1952, 0.6165], ["Ho", 0.7042, 0.1664, 0.8349], ["O", 0.0785, 0.7504, 0.6261], ["O", 0.2378, 0.6573, 0.8876], ["N", 0.7913, 0.8611, 0.775], ["Ho", 0.2304, 0.8501, 0.753], ["Ho", 0.9104, 0.6833, 0.5916], ["O", 0.7425, 0.6834, 0.4561], ["Ho", 0.4034, 0.6615, 0.4965], ["O", 0.3044, 0.1552, 0.8668]]}, "structure_after_r2scan": {"lattice_angstrom": [[10.88, 0.0, 0.0], [0.0, 10.88, 0.0], [0.0, 0.0, 32.519]], "sites_fractional": [["Si", 0.982, 0.9742, 0.4214], ["Si", 0.2783, 0.2725, 0.4233], ["Si", 0.0159, 0.5202, 0.4167], ["Si", 0.2219, 0.7375, 0.4241], ["Si", 0.5217, 0.0286, 0.4239], ["Si", 0.7343, 0.2282, 0.417], ["Si", 0.4845, 0.4778, 0.4183], ["Si", 0.7891, 0.7689, 0.4196], ["Si", 0.1282, 0.3708, 0.38], ["Si", 0.3786, 0.1264, 0.3792], ["Si", 0.1259, 0.8761, 0.3775], ["Si", 0.3703, 0.6262, 0.3812], ["Si", 0.6249, 0.3714, 0.3761], ["Si", 0.8727, 0.1138, 0.3773], ["Si", 0.6286, 0.8756, 0.3829], ["Si", 0.8768, 0.6253, 0.374], ["Si", 0.9989, 0.2462, 0.3367], ["Si", 0.2517, 0.0013, 0.3359], ["Si", 0.0033, 0.752, 0.3338], ["Si", 0.2501, 0.5006, 0.3362], ["Si", 0.4983, 0.2497, 0.3342], ["Si", 0.7457, 0.9954, 0.3351], ["Si", 0.5006, 0.751, 0.3383], ["Si", 0.7488, 0.499, 0.3344], ["Si", 0.125, 0.125, 0.2927], ["Si", 0.375, 0.375, 0.2927], ["Si", 0.125, 0.625, 0.2927], ["Si", 0.375, 0.875, 0.2927], ["Si", 0.625, 0.125, 0.2927], ["Si", 0.875, 0.375, 0.2927], ["Si", 0.625, 0.625, 0.2927], ["Si", 0.875, 0.875, 0.2927], ["Si", 0.0, 0.0, 0.2509], ["Si", 0.25, 0.25, 0.2509], ["Si", 0.0, 0.5, 0.2509], ["Si", 0.25, 0.75, 0.2509], ["Si", 0.5, 0.0, 0.2509], ["Si", 0.75, 0.25, 0.2509], ["Si", 0.5, 0.5, 0.2509], ["Si", 0.75, 0.75, 0.2509], ["Si", 0.125, 0.375, 0.2091], ["Si", 0.375, 0.125, 0.2091], ["Si", 0.125, 0.875, 0.2091], ["Si", 0.375, 0.625, 0.2091], ["Si", 0.625, 0.375, 0.2091], ["Si", 0.875, 0.125, 0.2091], ["Si", 0.625, 0.875, 0.2091], ["Si", 0.875, 0.625, 0.2091], ["Si", 0.0, 0.25, 0.1673], ["Si", 0.25, 0.0, 0.1673], ["Si", 0.0, 0.75, 0.1673], ["Si", 0.25, 0.5, 0.1673], ["Si", 0.5, 0.25, 0.1673], ["Si", 0.75, 0.0, 0.1673], ["Si", 0.5, 0.75, 0.1673], ["Si", 0.75, 0.5, 0.1673], ["Si", 0.125, 0.125, 0.1255], ["Si", 0.375, 0.375, 0.1255], ["Si", 0.125, 0.625, 0.1255], ["Si", 0.375, 0.875, 0.1255], ["Si", 0.625, 0.125, 0.1255], ["Si", 0.875, 0.375, 0.1255], ["Si", 0.625, 0.625, 0.1255], ["Si", 0.875, 0.875, 0.1255], ["Si", 0.0032, 0.9982, 0.0831], ["Si", 0.2479, 0.2525, 0.084], ["Si", 0.0014, 0.5003, 0.081], ["Si", 0.2461, 0.7527, 0.083], ["Si", 0.4999, 0.0036, 0.0815], ["Si", 0.7539, 0.2479, 0.0833], ["Si", 0.4995, 0.497, 0.0833], ["Si", 0.7466, 0.7537, 0.0815], ["Si", 0.1295, 0.3731, 0.0385], ["Si", 0.3746, 0.1355, 0.0414], ["Si", 0.1262, 0.8778, 0.0382], ["Si", 0.3645, 0.6193, 0.0431], ["Si", 0.6252, 0.3661, 0.0412], ["Si", 0.8814, 0.1246, 0.041], ["Si", 0.6241, 0.8838, 0.0363], ["Si", 0.8763, 0.6298, 0.0388], ["Si", 0.0179, 0.2307, 0.9955], ["Si", 0.2342, 0.0344, 0.999], ["Si", 0.9864, 0.7684, 0.994], ["Si", 0.2879, 0.4684, 0.9962], ["Si", 0.4815, 0.2669, 0.9954], ["Si", 0.7834, 0.9844, 0.9957], ["Si", 0.5006, 0.7321, 0.0035], ["Si", 0.7186, 0.5238, 0.0022], ["Ho", 0.3658, 0.323, 0.5229], ["O", 0.7124, 0.6096, 0.6117], ["Ho", 0.0215, 0.5038, 0.9499], ["O", 0.5136, 0.4495, 0.7189], ["Ho", 0.7189, 0.1922, 0.5146], ["O", 0.2145, 0.3004, 0.5687], ["N", 0.4847, 0.0059, 0.6209], ["O", 0.3052, 0.9878, 0.9576], ["N", 0.5842, 0.0175, 0.8505], ["O", 0.7622, 0.2852, 0.8879], ["O", 0.8496, 0.7912, 0.8683], ["O", 0.0564, 0.0557, 0.4566], ["Ho", 0.1989, 0.526, 0.5812], ["O", 0.2291, 0.5243, 0.6482], ["O", 0.5298, 0.3999, 0.6308], ["Ho", 0.0424, 0.6948, 0.8666], ["Ho", 0.1597, 0.8351, 0.5686], ["Ho", 0.237, 0.804, 0.9346], ["N", 0.6982, 0.9997, 0.54], ["Ho", 0.2667, 0.4711, 0.8829], ["N", 0.2521, 0.7895, 0.4722], ["O", 0.6589, 0.1581, 0.6838], ["O", 0.7084, 0.6986, 0.6971], ["O", 0.9826, 0.4788, 0.6036], ["O", 0.2843, 0.9842, 0.543], ["Ho", 0.682, 0.814, 0.8304], ["O", 0.7899, 0.2438, 0.6107], ["Ho", 0.6122, 0.2866, 0.7448], ["O", 0.7747, 0.1619, 0.771], ["O", 0.5361, 0.1902, 0.9554], ["O", 0.3006, 0.6649, 0.7268], ["N", 0.5435, 0.7533, 0.5408], ["Ho", 0.8971, 0.9494, 0.9028], ["Ho", 0.4997, 0.964, 0.5531], ["O", 0.6038, 0.3256, 0.8091], ["O", 0.6726, 0.381, 0.5326], ["Ho", 0.6558, 0.5169, 0.6738], ["N", 0.9203, 0.2032, 0.5345], ["O", 0.5614, 0.8872, 0.7017], ["N", 0.6449, 0.6501, 0.7854], ["Ho", 0.8501, 0.2249, 0.6782], ["O", 0.4663, 0.4561, 0.8882], ["O", 0.4503, 0.9972, 0.4667], ["N", 0.418, 0.4, 0.9821], ["Ho", 0.5087, 0.7156, 0.7367], ["N", 0.5009, 0.1166, 0.7495], ["N", 0.048, 0.7062, 0.952], ["Ho", 0.0223, 0.4775, 0.6794], ["N", 0.9361, 0.8346, 0.5436], ["O", 0.4387, 0.7391, 0.957], ["N", 0.8224, 0.4189, 0.6929], ["Ho", 0.4924, 0.6086, 0.5891], ["N", 0.95, 0.2915, 0.9531], ["Ho", 0.0272, 0.2556, 0.5915], ["O", 0.3058, 0.7112, 0.5923], ["O", 0.2338, 0.229, 0.47], ["Ho", 0.1911, 0.5515, 0.7657], ["O", 0.1533, 0.7202, 0.8081], ["Ho", 0.9974, 0.2479, 0.4762], ["Ho", 0.787, 0.4408, 0.5827], ["Ho", 0.8803, 0.0052, 0.5731], ["O", 0.2189, 0.4963, 0.9521], ["O", 0.1901, 0.3824, 0.7229], ["O", 0.8338, 0.5936, 0.5326], ["O", 0.4842, 0.6762, 0.6552], ["Ho", 0.3611, 0.404, 0.6779], ["Ho", 0.6419, 0.8178, 0.6458], ["Ho", 0.7325, 0.8051, 0.5173], ["O", 0.1229, 0.1261, 0.9824], ["O", 0.7625, 0.0521, 0.9511], ["N", 0.048, 0.4802, 0.8826], ["N", 0.4078, 0.8507, 0.7819], ["Ho", 0.2908, 0.1175, 0.5992], ["O", 0.1112, 0.6313, 0.4321], ["Ho", 0.9558, 0.2901, 0.884], ["Ho", 0.8217, 0.6863, 0.7498], ["Ho", 0.4437, 0.055, 0.9047], ["O", 0.0189, 0.6056, 0.7338], ["O", 0.7314, 0.477, 0.954], ["O", 0.1595, 0.014, 0.7909], ["Ho", 0.5391, 0.5052, 0.825], ["O", 0.3392, 0.5334, 0.8174], ["Ho", 0.4205, 0.0265, 0.6885], ["Ho", 0.9421, 0.0384, 0.7791], ["O", 0.3855, 0.3736, 0.4381], ["Ho", 0.1619, 0.0304, 0.8564], ["O", 0.0983, 0.6528, 0.5457], ["O", 0.4658, 0.1889, 0.559], ["Ho", 0.3631, 0.7425, 0.8401], ["N", 0.9765, 0.0791, 0.7113], ["O", 0.961, 0.4858, 0.4628], ["O", 0.3262, 0.206, 0.6628], ["Ho", 0.424, 0.0441, 0.8059], ["O", 0.6159, 0.634, 0.9928], ["N", 0.3721, 0.5134, 0.5404], ["Ho", 0.2784, 0.7257, 0.6595], ["O", 0.0825, 0.8845, 0.8944], ["O", 0.0417, 0.2853, 0.6597], ["Ho", 0.1504, 0.1868, 0.7031], ["Ho", 0.0344, 0.937, 0.6615], ["O", 0.5445, 0.5341, 0.4604], ["O", 0.3278, 0.9038, 0.8785], ["Ho", 0.9917, 0.689, 0.4938], ["Ho", 0.2525, 0.9951, 0.478], ["O", 0.6274, 0.1323, 0.4377], ["Ho", 0.6798, 0.0097, 0.7362], ["N", 0.8976, 0.8588, 0.4426], ["N", 0.0835, 0.052, 0.6064], ["N", 0.2344, 0.926, 0.6896], ["Ho", 0.7338, 0.2621, 0.9508], ["O", 0.8835, 0.8776, 0.9793], ["O", 0.5501, 0.6858, 0.8678], ["N", 0.8014, 0.2882, 0.4588], ["O", 0.8373, 0.8736, 0.6278], ["N", 0.9547, 0.0983, 0.855], ["Ho", 0.7447, 0.4883, 0.481], ["Ho", 0.5501, 0.5837, 0.9257], ["Ho", 0.5878, 0.202, 0.6197], ["Ho", 0.7069, 0.1748, 0.8353], ["O", 0.0823, 0.7586, 0.629], ["O", 0.2429, 0.6644, 0.8878], ["N", 0.8078, 0.8814, 0.7736], ["Ho", 0.2208, 0.8503, 0.7564], ["Ho", 0.9149, 0.6967, 0.5946], ["O", 0.7438, 0.6888, 0.4599], ["Ho", 0.4171, 0.6623, 0.4966], ["O", 0.3234, 0.1483, 0.8635]]}, "definitions": "The barrier for holes is the channel's valence edge less the insulator's, and that for electrons is the insulator's conduction edge less the channel's. By our own rule, the glass's valence edge passes over one filled level for every 20 anions, which in oxides usually puts it 0.2 to 0.7 eV under the highest, and with nitrogen can put it further. Its conduction edge passes over up to as many empty levels that are spread over fewer than ten atoms.", "run_times": ["r²SCAN and HSE06 on the channel's crystal in our DFT code (8 atoms): 26 s on 16 vCPUs (Intel Xeon).", "melt, quench and vibrations of the glass with PET-MAD, 6 runs (99 atoms): 2,277 to 2,701 s each on 4 vCPUs (AMD EPYC).", "r²SCAN relaxation of the glass in our DFT code, 6 runs (99 atoms): 150 to 256 s each on 16 vCPUs (AMD EPYC, Intel Xeon).", "levels of the glass in our DFT code, once with HSE06 and twice with dielectric-dependent PBE0, 6 runs (99 atoms): 302 to 2,046 s each on 16 vCPUs (AMD EPYC, Intel Xeon).", "melt and quench of the insulator on the channel with PET-MAD, 10 runs (215 atoms): 451 to 3,011 s each on 16 vCPUs (AMD EPYC, Intel Xeon).", "r²SCAN relaxation of the stack in our DFT code, 10 runs (215 atoms): 160 to 277 s each on 16 vCPUs (AMD EPYC, Intel Xeon)."]}